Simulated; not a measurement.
{"defect": "N in place of O", "place": "7.3 Å from the electrode's outer plane at interface 1, in the monoclinic HfO₂", "stack": "monoclinic HfO₂(010) between TiN(001) electrodes with 3.7 more O per nm²", "series": ["N in place of O, in a stack of monoclinic HfO₂(010) between TiN(001) electrodes with 3.7 more O per nm², by its depth"], "model": "The clean cell has 296 atoms and an area of 107 Å², with sides of 10.6 and 10.7 Å. It repeats the electrode and the oxide with no vacuum, so it's a shorted capacitor with two interfaces, whose outer planes of metal are 21.8 Å apart. The electrode is 5 atomic planes of rock-salt TiN(001). It's strained by +2.5% and −3.0% in the plane, to fit the oxide, which has r²SCAN's lattice. The oxide has 4 O atoms beyond its formula for each interface. From interface 1 to 2, its planes of 8 cations have 12, 16, 16, 16, 16, 16, 16 and 12 O atoms before, between and after them. The learned potential PET-MAD annealed its faces from 2200 K, with springs that kept the electrode whole and the layers from mixing. r²SCAN took the lowest of 3 such stacks, tried 14 local disturbances on it (none of the last round lowered it by over 0.06 eV), and relaxed its atoms and period. It is one model, and a real interface has many structures. ", "method": "Plane-wave PAW DFT, with waves that fade out about a cutoff of 510 eV and end at 561, a shifted 2×2×1 k-mesh and 0.2 eV of Gaussian smearing, extrapolated to none. The meta-GGA r²SCAN and the screened hybrid HSE06 each relaxed all the atoms, and the meta-GGA LAK is a single point on r²SCAN's structures. Each functional's last run had a search for lower electronic states, and a free spin unless a note says otherwise. A hybrid gives the oxide the widest gap of these, and is the least suited to the metal. The learned potential PET-MAD relaxed 13 starts at this site. r²SCAN relaxed 2 of the resulting forms, and then the lowest with its ions moved as for a higher and a lower charge. HSE06 began from r²SCAN's lowest, from any near rival of another charge, and with those moves if a level lay near the Fermi level. Before r²SCAN's lowest form was chosen, another learned potential relaxed 64 distortions of the best so far, which gave no new form to try. The lattice is the clean stack's. Every formation energy includes r²SCAN's step to a 4×4×1 mesh, which is −0.00 eV. The oxide's band edges are its bulk's in the same functional, lined up by the potential at its inner atoms. The cell is neutral, so any charge on the defect comes from the electrodes, whose Fermi level sets it. Every value is for this cell's 9.4 × 10¹³ defects per cm², with no correction to a lone defect. Inside the oxide that density favours smaller charges, lowers a positive defect's levels and raises a negative one's. No value has vibrations or temperature.", "known_errors": "Against 10 measured barriers for electrons, in stacks with stoichiometric interfaces, HSE06 was 1.34 eV off on average (42% of their size), mostly too low. That failed our check, as it did no better between like cases than predicting no change. Against 8 measured barriers for electrons, in stacks with oxidised interfaces, HSE06 was 0.80 eV off on average (25% of their size), mostly too low. That failed our check, as it did no better between like cases than predicting no change. A defect's shift of the barrier had the measured sign in 9 of 9 cases in HSE06, as a median over sites, though 7 of those medians were under 0.1 eV. No formation energy or size of a shift was checked. Where this model's barriers differ from a real gate's, a defect inside the oxide can take another charge there, and its energy differs by about its charge times that. In r²SCAN, doubling the cell's area (at one k-point) lowered the formation energies of charged defects inside the oxide by 0.07 to 0.21 eV in HfO₂ (four cases, averaging 3.5% of their mean size) and by 0.4 to 0.5 eV in SiO₂ (three, 23%). It moved two in amorphous Al₂O₃ by −0.1 and +0.7 eV, the second of which had rebuilt the small cell's glass, and two at an interface by up to 0.06 eV. A harder search, from other random starts, agreed within 0.02 eV in 22 of 23 sampled cases, and lowered one O vacancy in a glass by 1.4 eV (23%). Both used only PET-MAD. Further starts from another learned potential lowered 5 of 50 cases by over 0.1 eV, by a median of 0.4 eV (19%) and up to 4.8, and the method says whether this case had those. No search annealed, so a lower form can still be missed, above all in a glass.", "conventions": "A formation energy exchanges atoms with N₂ molecules and O₂ molecules. Edges and peaks count from the Fermi level, and the near atoms' places from the defect, with z rising through the oxide from interface 1 to 2. The barrier runs from the Fermi level to the oxide's conduction edge, and HSE06's is for its own relaxed stack. The bands' shift fades towards a far electrode because the two are shorted. A peak is one in the density of Kohn–Sham states on the oxide's atoms near the defect, between −5 and +2.8 eV, and isn't a charge transition level. An orbital of both spins that lay wholly on those atoms would count as two states. The defect's charge state counts from the clean site, and is inferred from the count of electrons, the spin and the electrode's gain of Bader electrons, where those agree. Other charge states are given if they were found within 0.7 eV in r²SCAN, or 0.35 in HSE06. The electrode's gain is a tenth to four fifths of the charge, since the oxide's polarisation offsets part of it, and its outer layer can take part.", "the_site_in_the_clean_stack_in_r²SCAN": [{"atom": "O173", "bonds_angstrom": ["Hf 2.02", "Hf 2.05", "Hf 2.15"], "bader_charge": -1.34}], "formation_energy_eV": {"HSE06": 3.93, "LAK": 4.1, "r²SCAN": 4.05}, "inferred_charge_state": {"HSE06": "−1", "LAK": "−1", "r²SCAN": "−1"}, "electron_barrier_of_the_clean_interface_eV": {"HSE06": 1.87, "LAK": 1.81, "r²SCAN": 1.71}, "agreement_of_the_functionals": {"formation_energy": "the same sign in all, with a spread of 0.17 eV, or 4% of its mean size"}, "relaxed_structure": {"HSE06": {"bonds_angstrom": {"N297": {"Hf157": 1.98, "Hf181": 2.01, "Hf177": 2.07}}, "largest_move_of_a_host_atom_angstrom": {"within 5 Å": 0.09, "beyond": 0.07}, "near_atoms_angstrom": {"N297": [0.0, 0.0, 0.0], "Hf157": [-1.02, 1.11, -1.28], "Hf181": [-0.1, -1.61, 1.2], "Hf177": [1.59, 1.08, 0.77], "O185": [1.61, -0.6, 1.96], "O167": [0.43, 2.57, -0.25], "O162": [2.68, 0.07, -0.66], "O161": [-2.73, 0.01, -0.63], "O166": [1.29, -2.57, -0.29], "O169": [-1.39, -2.56, -0.31], "O197": [-1.05, -0.61, 2.72], "O149": [-1.36, -0.41, -2.77], "O193": [0.26, 2.01, 2.37], "O171": [-2.24, 2.51, -0.24], "O145": [0.15, 2.08, -2.73], "Hf154": [2.48, -1.6, -1.77], "O137": [1.44, -0.53, -3.28]}}, "r²SCAN": {"bonds_angstrom": {"N297": {"Hf157": 1.98, "Hf181": 2.01, "Hf177": 2.07}}, "largest_move_of_a_host_atom_angstrom": {"within 5 Å": 0.11, "beyond": 0.08}}}, "electrons": {"HSE06": {"oxide_edges_nearest_the_defect_in_the_clean_stack_eV": {"valence": -3.81, "conduction": 1.87}, "those_edges_as_the_layer_of_defects_shifts_them_eV": {"valence": -3.53, "conduction": 2.15}, "peaks_that_it_adds_in_that_gap": [{"eV": -3.05, "state": "filled", "states_on_the_near_atoms": 2.3, "mostly_on": ["N297"]}, {"eV": -2.59, "state": "filled", "states_on_the_near_atoms": 1.8, "mostly_on": ["N297"]}], "bader_electrons_gained_by_the_electrode": -0.44, "bader_charges": {"N297": -1.72, "Hf157": 2.66, "Hf181": 2.7, "Hf177": 2.71}, "their_changes_from_the_clean_stack": {"Hf157": -0.09, "Hf181": -0.07, "Hf177": -0.06}, "spin_on_the_near_atoms_muB": 0.0, "shift_of_the_oxide's_bands_eV_by_distance_from_that_interface": {"4 Å": 0.16, "8 Å": 0.28, "12 Å": 0.25, "15 Å": 0.18, "18 Å": 0.1}}, "LAK": {"oxide_edges_nearest_the_defect_in_the_clean_stack_eV": {"valence": -2.99, "conduction": 1.81}, "those_edges_as_the_layer_of_defects_shifts_them_eV": {"valence": -2.75, "conduction": 2.06}, "peaks_that_it_adds_in_that_gap": [{"eV": -2.38, "state": "filled", "states_on_the_near_atoms": 2.6, "mostly_on": ["N297"]}, {"eV": -1.93, "state": "filled", "states_on_the_near_atoms": 1.8, "mostly_on": ["N297"]}], "bader_electrons_gained_by_the_electrode": -0.45, "bader_charges": {"N297": -1.73, "Hf157": 2.68, "Hf181": 2.71, "Hf177": 2.72}, "their_changes_from_the_clean_stack": {"Hf157": -0.09, "Hf181": -0.07, "Hf177": -0.06}, "spin_on_the_near_atoms_muB": 0.0, "shift_of_the_oxide's_bands_eV_by_distance_from_that_interface": {"4 Å": 0.13, "8 Å": 0.24, "12 Å": 0.21, "15 Å": 0.13, "18 Å": 0.04}}, "r²SCAN": {"oxide_edges_nearest_the_defect_in_the_clean_stack_eV": {"valence": -2.87, "conduction": 1.71}, "those_edges_as_the_layer_of_defects_shifts_them_eV": {"valence": -2.64, "conduction": 1.94}, "peaks_that_it_adds_in_that_gap": [{"eV": -2.01, "state": "filled", "states_on_the_near_atoms": 3.5, "mostly_on": ["N297"]}], "bader_electrons_gained_by_the_electrode": -0.43, "bader_charges": {"N297": -1.68, "Hf157": 2.62, "Hf181": 2.65, "Hf177": 2.67}, "their_changes_from_the_clean_stack": {"Hf157": -0.09, "Hf181": -0.07, "Hf177": -0.06}, "spin_on_the_near_atoms_muB": 0.0, "shift_of_the_oxide's_bands_eV_by_distance_from_that_interface": {"4 Å": 0.12, "8 Å": 0.23, "12 Å": 0.2, "15 Å": 0.12, "18 Å": 0.04}}}, "run_times": ["search of the defect's forms with the learned potential PET-MAD (296 atoms): 131 s on 16 vCPUs (Intel Xeon).", "relaxation with r²SCAN (296 atoms): 136 s on 16 vCPUs (AMD EPYC).", "single point with r²SCAN, 4 runs (296 atoms): 256 to 3,804 s each on 32 vCPUs (AMD EPYC, AMD EPYC 9755, Intel Xeon).", "relaxation with r²SCAN, 4 runs (296 atoms): 389 to 1,674 s each on 32 vCPUs (AMD EPYC, Intel Xeon).", "relaxations with a learned potential, and not DFT (296 atoms): 13 s on one shared H100.", "single point with HSE06, 2 runs (296 atoms): 221 to 242 s each on one H100.", "relaxation with HSE06 (296 atoms): 43 s on one H100.", "single point with HSE06 (296 atoms): 195 s on one H200.", "relaxation with HSE06 (296 atoms): 1,084 s on 60 vCPUs (AMD EPYC).", "run in the DFT code that needed a larger machine (296 atoms): 3,964 s on 60 vCPUs (Intel Xeon).", "single point with LAK, 2 runs (296 atoms): 731 to 2,679 s each on 32 vCPUs (AMD EPYC, AMD EPYC 9755)."]}